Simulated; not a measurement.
{"formula": "Mg2SiO4", "space_group": "Cmc2_1", "property": "vacancy", "of": {"defect": "Si vacancy", "charge": 0}, "method": {"name": "r²SCAN supercell, relaxed in a fixed cell", "program": "dft", "known_error": "In 25 pure metals the vacancy's energy was 0.3 eV from the measured one on average and up to 1.1 eV off, and five vacancies other than O's in compounds with a gap were 0.2 to 1.1 eV too low; no alloy or metallic compound was checked, and of magnetic compounds only two oxides, whose O vacancies were 0.3 and 0.9 eV too high."}, "notes": ["Those differ slightly, which adds to the error of any difference between the runs, and can by itself fail a check.", "It is in a supercell of 112 atoms that repeats every 10.9 Å.", "In the compound the chemical potential of Si is at most its element's, and wherever it is lower, the vacancy costs less by as much.", "Only the neutral defect was calculated, though in a crystal with a gap a charged one may cost less.", "The remaining notes are on the crystal's structure and ground state.", "The gap in r²SCAN is typically 20 to 30% too narrow, by our tests."], "caution": "Some of these results are doubtful; see the notes after them.", "values": {"formation_energy_with_its_atom_put_in_its_element_eV": 12.74, "the_same_with_no_atom_moved_eV": 15.43, "element_as": "Si (space group Fd-3m)", "change_of_net_moment_muB": null}, "structure": {"cell": {"a": 2.765, "b": 9.376, "c": 9.366}, "sites": [["Mg", "4a", 0, 0.1091, 0], ["Mg", "4a", 0, 0.3613, 0.169], ["Si", "4a", 0, 0.373, 0.8143], ["O", "4a", 0, 0.0061, 0.253], ["O", "4a", 0, 0.2477, 0.361], ["O", "4a", 0, 0.2946, 0.642], ["O", "4a", 0, 0.4548, 0.9776]], "relaxed_in": "r²SCAN", "starting_structure": "a calculated one from the Materials Project"}, "ground_state": {"method": "r²SCAN", "program": "dft", "energy_above_hull_meV_per_atom": 208, "magnetic_order": "none"}, "notes_on_the_results": {"notes": ["Relaxing moves the nearest atoms: 6 O by between 0.41 Å inwards and 0.42 Å outwards. That counts only the distance from the site, and the whole move is up to 1.40 Å. The distances that shorten by 0.4 Å or more, to under 3.6 Å, are 1 Mg–O from 3.25 to 2.10 Å, 1 O–O from 2.59 to 1.40 Å, 2 Mg–O from 4.31 to 3.20 Å, 1 O–Si from 3.25 to 2.77 Å, 1 Mg–O from 4.36 to 3.49 Å, 1 O–O from 2.67 to 2.26 Å and 3 more, which may include new bonds.", "Some of its spins oppose each other, with up to 0.6 μB on one atom. A state with another net moment lies within 0.01 eV of this one, so its moment is unsure. The crystal's gap in r²SCAN is 5.75 eV, and the vacancy leaves 2.0 empty states in it, about 1.2 eV above the valence band, and 2.0 empty states in it, about 5.1 eV above the valence band.", "Many real oxides, nitrides and halides trap a hole on one or two anions beside a cation's vacancy, and a functional without exact exchange tends to spread it. So such a vacancy's empty levels may lie much deeper in the gap, and nothing here shows that it is a shallow acceptor.", "A learned potential (PET-OMat) gave DFT its first guess. It also pushed the atoms around this vacancy to look for other minima, and the lowest that it reached in that way led DFT to a higher form. Ten further starting structures for DFT had a new bond or two between the vacancy's anions, or one anion moved into the empty site. One of the second kind gave the lowest form. The potential also relaxed nearby atoms of other elements into the empty site. Only its lowest result was a further starting structure for DFT, with one Mg moved in from 3.3 Å away, though the nearest Mg lies at 2.8 Å. That gave no clearly lower form. No run began with a new bond between the anions around the site that the Mg left, which might lower the form with the moved Mg. Also relaxed: the same site from its first guess, 0.08 eV higher (its largest move is O's 0.96 Å and its shortest new contact is O–O at 1.50 Å); the same site from a starting structure with another element's atom in the empty site, 0.11 eV higher (its largest move is Mg's 3.32 Å and its shortest new contact is Mg–O at 2.00 Å); the same site from a starting structure with bonded anions, 0.17 eV higher (its largest move is O's 1.70 Å, its shortest new contact is O–O at 1.42 Å and its highest filled level lies about 1.1 eV above the valence band); the same site from a pushed guess, 0.33 eV higher; the same site from a starting structure with bonded anions, 0.82 eV higher; the same site from a starting structure with bonded anions, 0.92 eV higher; the same site from a starting structure with bonded anions, 0.93 eV higher; the same site from a starting structure with an anion in the empty site, 1.02 eV higher.", "The remaining notes are on the crystal's structure and ground state.", "The crystal lies 208 meV per atom above another structure of this formula, a measured one (COD 9014297) in space group Pnma."]}, "run_times": {"this_property": ["The learned potential PET-OMat, relaxations of a supercell with a vacancy (111 atoms, 1 defect position): 61 s on 16 vCPUs (Intel Xeon).", "r²SCAN relaxation in a fixed cell, 25 runs (9 k-points): from 39 s (112 atoms, 5 steps) to 3.1 min (111 atoms, 36 steps) on 16 vCPUs, summing to 38 min.", "r²SCAN single point, 26 runs (111 atoms, spin-polarised): from 38 s to 2.0 min (both of those: 9 k-points) on 16 vCPUs, summing to 28 min.", "r²SCAN single point, 2 runs (14 atoms): 13 s (72 k-points) and 16 s (128 k-points) on 4 vCPUs (AMD EPYC).", "r²SCAN relaxation in a fixed cell (111 atoms, 9 k-points, 6 steps): 5.2 min on 4 vCPUs (Intel Xeon).", "r²SCAN relaxation in a fixed cell (111 atoms, 9 k-points, spin-polarised, 12 steps): 5.6 min on 16 vCPUs (Intel Xeon).", "r²SCAN single point, 3 runs (111 atoms, spin-polarised): from 6.8 min (16 k-points) to 8.6 min (9 k-points) on 4 vCPUs (Intel Xeon), summing to 23 min.", "r²SCAN single point (111 atoms, 9 k-points, spin-polarised): 39 min on 4 vCPUs (Intel Xeon).", "Together these used 24 vCPU-hours.", "Its runs, timed or not, include those on the perfect crystal, but not any shared ones behind its element's energy.", "Besides those, the learned potential PET-OMat, relaxations with an atom of another element moved into the empty site: 26 min on 16 vCPUs (AMD EPYC), for 64 vacancies at once."]}}